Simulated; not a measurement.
{"formula": "NbFeAl", "space_group": "P-62m", "property": "electric field gradients and quadrupole couplings", "method": {"name": "r²SCAN", "program": "dft", "known_error": "In our tests on 74 crystals, none a known magnet or with a U, 83 quadrupole couplings lay typically 10% from the measured ones, but small ones can be far off, and in four salts with nearly degenerate d orbitals Fe's Mössbauer splittings were mostly 1.6 to 3 times too large."}, "notes": ["The gradients are for atoms at rest. Vzz is the tensor's principal value of largest size. A coupling is the size of eQVzz/h, for the isotope's tabulated quadrupole moment Q (Stone, IAEA, INDC(NDS)-0833, 2021). A site's number counts its element's sites in the structure's order.", "The gradients are those of the magnetic state, whose order, uneven filling of the orbitals or slight distortion can give a site a gradient or an asymmetry that the structure's symmetry forbids. Where it makes a site's atoms differ, the largest is given. An NQR line leaves out the hyperfine field of that order, which would split it.", "The remaining notes are on the crystal's structure and ground state.", "r²SCAN puts the magnetic metals Cr, Fe and Co too low in energy beside many of their compounds, so one that has been made can seem unstable, most of all where that element is among its competing phases.", "r²SCAN can give a metal moments that are too large, or that the real one lacks, and can choose the wrong order."], "caution": "Some of these results are doubtful; see the notes after them.", "structure": {"cell": {"a": 7.075, "c": 3.035}, "sites": [["Nb", "3f", 0.3816, 0, 0], ["Fe", "1a", 0, 0, 0], ["Fe", "2d", "1/3", "2/3", 0.5], ["Al", "3g", 0.72, 0, 0.5]], "relaxed_in": "r²SCAN", "starting_structure": "a calculated one from the Alexandria database"}, "values": {"sites": {"Nb": {"Vzz_1e21_V_per_m2": -4.88, "asymmetry": 0.4, "isotope": "93Nb", "quadrupole_coupling_size_MHz": 37.8, "highest_NQR_line_MHz": 6.21}, "Fe1": {"Vzz_1e21_V_per_m2": 9.43, "asymmetry": 0.0}, "Fe2": {"Vzz_1e21_V_per_m2": 1.13, "asymmetry": 0.0}, "Al": {"Vzz_1e21_V_per_m2": 1.56, "asymmetry": 0.47, "Vzz_axis": "at 59° to its shortest bond (to Fe)", "isotope": "27Al", "quadrupole_coupling_size_MHz": 5.54, "highest_NQR_line_MHz": 1.6}}}, "ground_state": {"method": "r²SCAN", "program": "dft", "energy_above_hull_meV_per_atom": 124, "magnetic_order": "antiferromagnetic", "kind_of_order_is_decided_in_this_method": false}, "notes_on_the_results": {"notes": ["By Löwdin's projections, Al's p orbital along the axis of Vzz holds 0.76 electrons, and the two across it 0.86 each on average. These counts move charge from anions to cations, so they compare only between sites with like neighbours, and to about 0.03 electron. In our tests an imbalance of under 0.2 electron followed the gradient poorly.", "At Nb, Fe1 and Fe2, a coarser mesh of k-points may change the gradient by up to a quarter, or by 0.04 × 10²¹ V/m² where it is small.", "The remaining notes are on the crystal's structure and ground state.", "Another structure of this formula, one from the Materials Project in space group Amm2, lies 121 meV per atom below the crystal.", "The magnetic order is undecided, since the lowest states are too close to rank with confidence.", "In its magnetic order, a distortion shifts atoms by up to 0.07 Å, which is averaged out in the structure that is given."]}, "run_times": {"this_property": ["r²SCAN single point with electric field gradients, 2 runs (18 atoms, spin-polarised): 2.6 min (392 k-points) and 3.1 min (891 k-points) on 16 vCPUs (Intel Xeon).", "r²SCAN single point (18 atoms, 392 k-points, spin-polarised): 3.5 min on 16 vCPUs (Intel Xeon).", "Together these used 2.5 vCPU-hours."]}}